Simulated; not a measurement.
{"property": "binding of a point defect to a dislocation", "host": "GaAs", "host_structure": "zinc-blende", "dislocation": "Frank partial of vacancy type", "burgers_vector": "1/3⟨111⟩, 3.27 Å long", "line": "⟨110⟩", "fault_plane": "{111}", "core": "As core", "form": "a bonding that the learned potential proposed, split or spread over 10 Å", "defect": "Be in place of Ga", "series": ["Substitutes for Ga, and its vacancy, at the Frank partial of vacancy type (As core) in GaAs, by defect", "Be in place of Ga at the dislocations of GaAs, by dislocation"], "definition": "The defect's energy in the perfect crystal less that at its best place found at the core, each over the same cell without it, so that a positive value means attraction. The defect is defined by the atoms added and removed, and may take any shape. The main value has the Fermi level 58% of the way up each method's own gap, which is about as near to the middle as the clean cores stay neutral in both r²SCAN and HSE06, and on each side the charge that HSE06 makes stable there, among those found. The cores' own bands keep their filling.", "cell": "A periodic cell of 616 atoms, 16.0 Å long along the line, has two straight dislocations of opposite sign, joined by a ribbon of intrinsic stacking fault. Each lies 18 Å from the nearest other, and the cell was strained to cancel its mean stress, except along the line. The two cores are chemically unlike, and can carry opposite charges, which shifts each one's electrostatic potential. One dislocation takes the defect.", "method": "Plane-wave PAW DFT in our DFT code, at 0 K, with no vibrations or spin–orbit coupling. Every run has a cutoff of 330 eV (the middle of its fade, and below the program's default for many elements), with our DFT code's larger frozen core for As, and Gaussian smearing of 0.01 eV. r²SCAN relaxed the structures, at its own lattice. The values in HSE06 and a dielectric-dependent r²SCAN hybrid (8.6% exact exchange, which is 1/ε∞ in r²SCAN) are single points on those. Each supercell's energy follows our DFT code's search for lower electronic states, magnetic ones included. The reference is a perfect supercell of 576 atoms with the same length along the line. Forces are under 0.02 eV/Å, at the k-point (¼, ¼, ¼). Charged cells have Kumagai and Oba's correction, with r²SCAN's static permittivity (a mean of 13.7), and the two cells are aligned by the potential at the atoms farthest from the cores. A charge counts only where our own test finds its carriers bound to the defect, and not spread through the cell or along a core. A carrier that only a hybrid's own relaxation would trap is missed.", "search": "At the core the learned potential PET-MAD made 63 relaxations, from unlike sites and from random leaps. At each charge of the main search another learned potential relaxed 43 starts. DFT relaxed 38 structures: the lowest of those and some sites picked for their strain or bonding, and at other charges its own lowest and some with a bond opened, and some in or beside the form in which the clean core traps a pair of carriers. The perfect crystal was searched likewise, with 3 in DFT.", "known_errors": "This kind of calculation missed its small check against measurements. In Si, r²SCAN binds neutral O 44% and neutral B 90% more strongly than measured, and neutral Au 53% more weakly, though measurements average over sites. A weaker check of sites, mostly against images of nitride alloys, passed with 9 of 10: in eight cases in GaN, AlN and diamond (four from one experiment) r²SCAN puts the solute on the observed side of the core, as its size alone would, and in GaN it picks the dislocation that gathers more Al, but not the one that gathers more Mg. Binding energies in other hosts, and the charge levels, are unchecked. In 15 repeats, a cell with 1.8 times the atoms changed r²SCAN's binding by 0.025 eV (3%) on average, and by up to 0.08 eV (20%) for a charged dopant in GaAs. In 5, a longer line changed it by 0.016 eV (1%) on average. In 29 random cases, two searches from different seeds, one twice as wide and neither with exchanges of atoms, gave main values within 0.05 eV in 25. For a vacancy and an interstitial in SiC they differed by 0.6 and 0.7 eV (19 and 66%). In 6 cases the energy at some charge differed by over 0.1 eV, so the other charges and the levels are less sure. On 67 bindings in 14 semiconductors, r²SCAN in VASP differed by 0.024 eV (2%) on average, and at most by 0.18 eV (43%), for Cu in InP. That leaves out five in which VASP ended in another spin state, and those in which it gave no value. In 58 tests of r²SCAN, PBEsol and RPBE on small cells, these settings gave forces within 0.5% of those at 600 eV with the default cores.", "doubts": ["A charged defect's binding here includes the electrostatic potential of a charged line, which depends on the distance to the other core, and in a real crystal on its screening.", "Some of these results are doubtful; see the notes after them."], "charge": {"at_the_core": 1, "in_the_perfect_crystal": -1}, "binding_energy_eV": {"r²SCAN": 0.36, "HSE06": 0.39, "dielectric-dependent r²SCAN hybrid": 0.32}, "agreement": "All find attraction. They span 0.07 eV, or 20% of their mean size.", "by_charge": {"+3": {"r²SCAN at the core": "leaves holes in a band", "r²SCAN in the perfect crystal": "not calculated"}, "+1": {"r²SCAN at the core": "4 As at 2.21–2.36 Å, 0.0 μB", "r²SCAN in the perfect crystal": "leaves holes in a band"}, "0": {"r²SCAN at the core": "4 As at 2.22–2.35 Å, 1.0 μB", "r²SCAN in the perfect crystal": "leaves holes in a band"}, "−1": {"r²SCAN at the core": "4 As at 2.23–2.41 Å, 0.0 μB", "r²SCAN in the perfect crystal": "4 As at 2.29 Å, 0.0 μB", "binding_eV": {"r²SCAN": 0.04, "HSE06": 0.05}}}, "charge_levels": {"about": "Transitions between the charges that count, in eV above the perfect crystal's valence edge, so with no shallow, hydrogen-like ones. HSE06 has only the charges that r²SCAN makes stable, or nearly so, in or near its gap, at the core or in the crystal. The core's are given only within the window in which the clean core stays neutral, as judged by the clean array's bands and by opening or forming a bond to trap two carriers, with like trials of one. Here it's narrowed by a deeper trap, which separate runs found by relaxing a guest's charged form without the guest.", "r²SCAN": {"crystal's_gap": 0.96, "in_the_perfect_crystal": "none found", "window": [0.5, 0.77], "at_the_core": {"+1/−1": 0.71}, "binding_eV_with_the_Fermi_level_at_the_window's_ends": [0.47, 0.04]}, "HSE06": {"crystal's_gap": 1.36, "in_the_perfect_crystal": "none found", "window": [0.74, 1.06], "at_the_core": {"+1/−1": 0.96}, "binding_eV_with_the_Fermi_level_at_the_window's_ends": [0.5, 0.05]}}, "by_place": {"about": "r²SCAN's binding at each unlike place that it relaxed, with the charge −1 there and in the perfect crystal.", "columns": ["x from the core's middle (Å)", "y", "the clean site's volume (% over the crystal's)", "nearest atoms", "binding (eV)"], "rows": [[-2.0, 4.8, -2.4, "4 As at 2.23–2.41 Å", 0.04], [10.6, 9.0, -0.2, "4 As at 2.28–2.30 Å", 0.04, "between the dislocations"], [1.4, 5.7, -1.8, "4 As at 2.23–2.34 Å", 0.03], [1.4, 5.5, -1.8, "4 As at 2.23–2.39 Å", 0.03], [1.2, -3.5, 2.2, "4 As at 2.23–2.33 Å", 0.03], [3.6, -0.6, -4.8, "4 As at 2.21–2.30 Å", -0.06], [-3.1, -2.7, 16.5, "4 As at 2.30–2.63 Å", -0.08], [3.5, -0.6, -5.8, "4 As at 2.22–2.34 Å", -0.22], [-0.6, 1.8, 2.6, "4 As at 2.24–2.76 Å", -0.27], [-0.4, 0.3, 8.1, "4 As at 2.23–2.39 Å", -0.28], [2.5, 2.4, -2.5, "4 As at 2.24–2.30 Å", -0.33]]}, "structures_in_r²SCAN": {"about": "Of the main states. Atoms are given in Å from the guest, with z along the line, and at the core y normal to {111}. The crystal's nearest neighbours are 2.45 Å apart. A Löwdin charge depends on its basis, and suits only a comparison of the two places.", "clean_core": {"period_ang": 8.02, "in_8.02_ang_of_line": {"rings_of_3_4_5_or_7_atoms": {"5": 7, "7": 7}, "atoms_without_their_four_usual_neighbours": {"As bonded to 1 As and 2 Ga": 1, "As bonded to 1 As and 3 Ga": 5, "As bonded to 3 Ga": 1}}, "shortest_and_longest_bonds_ang": {"Ga–As": [2.4, 2.64], "As–As": [2.52, 2.53]}, "least_and_greatest_bond_angle_deg": [88, 135]}, "at_the_core": {"ang_from_the_core's_middle": 5.9, "side": "the extra half-plane's (compressed)", "clean_site's_Voronoi_volume_percent_over_the_crystal's": -1.8, "clean_site's_neighbours": {"As": 4}, "electron's_potential_energy_at_the_clean_site_over_the_far_atoms'_eV": 0.03, "nearest_atoms": "4 As at 2.21–2.36 Å", "ang_off_its_site": 0.33, "host_atoms_that_moved_over_0.3_bonds": 4, "Lowdin_charge_e": 1.37, "moment_added_to_the_cell_muB": 0.0, "charge_correction_eV": 0.04, "atoms": ["Be 0.00 0.00 0.00", "As 1.04 -0.78 -1.79", "As 0.12 2.21 0.15", "As 1.05 -0.74 1.89", "As -2.25 -0.54 -0.49", "Ga -1.08 2.96 -1.79", "Ga -1.14 2.90 2.08", "Ga 0.95 -3.19 -1.75", "Ga 3.34 0.06 -1.86", "As -3.12 1.51 -1.66", "Ga -3.41 -0.76 1.74", "Ga 0.02 -0.21 -3.90", "Ga 3.33 0.08 2.10", "Ga 1.03 -3.12 2.25", "Ga 0.02 -0.19 3.98", "Ga 2.27 3.33 0.15", "Ga -2.96 -2.27 -2.06", "As -3.34 1.67 2.16"]}, "in_the_perfect_crystal": {"nearest_atoms": "4 As at 2.29 Å", "ang_off_its_site": 0.0, "host_atoms_that_moved_over_0.3_bonds": 0, "Lowdin_charge_e": 1.36, "moment_added_to_the_cell_muB": 0.0, "charge_correction_eV": 0.05, "atoms": ["Be 0.00 0.00 0.00", "As 0.00 2.29 0.00", "As -2.16 -0.76 0.00", "As 1.08 -0.76 -1.87", "As 1.08 -0.76 1.87", "Ga -3.42 -0.02 -1.95", "Ga -1.12 3.23 -1.95", "Ga -2.30 -3.20 0.00", "Ga -3.42 -0.02 1.96", "Ga -1.12 3.24 1.96", "Ga 1.15 -3.20 -1.99", "Ga 1.15 -3.20 1.99", "Ga 2.26 3.24 0.00", "Ga 3.41 -0.02 -1.99", "Ga 3.41 -0.02 1.99", "Ga 0.03 -0.02 -3.95", "Ga 0.03 -0.02 3.95"]}}, "notes_on_the_results": {"doubts": ["With the guest replaced by Ga again, the dislocation relaxed up to 0.13 eV below the clean cell in r²SCAN. In every method such a fall is taken off the binding of each state whose core has changed in that way, which for the main one is 0.13 eV in r²SCAN, 0.16 eV in HSE06 and 0.14 eV in the dielectric-dependent r²SCAN hybrid. A state that is only about halfway there is unsure by the whole fall, and a level includes any difference between its two charges' falls.", "Atoms over two bonds from the defect moved by up to 1.0 Å, so the core has shifted or been rebuilt, and the value holds for one defect in each 16 Å of line."]}, "run_times": ["r²SCAN relaxation of the host alone in the dipole's cell, with a search for lower electronic states, in our DFT code (616 atoms): 56 s on one H200.", "a search of a defect's sites and shapes, with the learned potential PET-MAD, 2 runs (576 to 616 atoms): 124 to 152 s each on 16 vCPUs (Intel Xeon).", "r²SCAN relaxation of the defect in the dipole's cell, with a search for lower electronic states, in our DFT code, 38 runs (616 atoms): 55 to 288 s each on one H100.", "relaxations with a learned potential, and not DFT, 7 runs (576 to 616 atoms): 4 to 10 s each on one shared H100.", "r²SCAN relaxation of the host after the guest has left, in the dipole's cell, with a search for lower electronic states, in our DFT code, 4 runs (616 atoms): 59 to 74 s each on one H100.", "HSE06 single point of the defect in the dipole's cell, with a search for lower electronic states, in our DFT code, 3 runs (616 atoms): 116 to 135 s each on one H100.", "HSE06 single point of the host alone in the dipole's cell, with a search for lower electronic states, in our DFT code (616 atoms): 108 s on one H200.", "HSE06 single point of the host after the guest has left, in the dipole's cell, with a search for lower electronic states, in our DFT code (616 atoms): 119 s on one H100.", "r²SCAN relaxation of carriers that the clean core traps, in the dipole's cell, with a search for lower electronic states, in our DFT code, 2 runs (616 atoms): 76 to 83 s each on one H200.", "HSE06 single point of carriers that the clean core traps, in the dipole's cell, with a search for lower electronic states, in our DFT code (616 atoms): 102 s on one H200.", "r²SCAN relaxation of carriers that the clean core traps, in the dipole's cell, with a search for lower electronic states, in our DFT code, 6 runs (616 atoms): 65 to 167 s each on one H100.", "HSE06 single point of carriers that the clean core traps, in the dipole's cell, with a search for lower electronic states, in our DFT code, 2 runs (616 atoms): 119 to 142 s each on one H100.", "dielectric-dependent r²SCAN hybrid single point of the defect in the dipole's cell, with a search for lower electronic states, in our DFT code (616 atoms): 159 s on one H100.", "dielectric-dependent r²SCAN hybrid single point of the host alone in the dipole's cell, with a search for lower electronic states, in our DFT code (616 atoms): 134 s on one H200.", "dielectric-dependent r²SCAN hybrid single point of the host after the guest has left, in the dipole's cell, with a search for lower electronic states, in our DFT code (616 atoms): 154 s on one H100.", "r²SCAN relaxation of the host alone in the perfect supercell, with a search for lower electronic states, in our DFT code (576 atoms): 41 s on one H100.", "r²SCAN relaxation of the defect in the perfect supercell, with a search for lower electronic states, in our DFT code, 3 runs (576 atoms): 48 to 88 s each on one H200.", "HSE06 single point of the defect in the perfect supercell, with a search for lower electronic states, in our DFT code (576 atoms): 93 s on one H200.", "HSE06 single point of the host alone in the perfect supercell, with a search for lower electronic states, in our DFT code (576 atoms): 87 s on one H200.", "dielectric-dependent r²SCAN hybrid single point of the defect in the perfect supercell, with a search for lower electronic states, in our DFT code (576 atoms): 117 s on one H200.", "dielectric-dependent r²SCAN hybrid single point of the host alone in the perfect supercell, with a search for lower electronic states, in our DFT code (576 atoms): 114 s on one H200."]}